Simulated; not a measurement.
{"material": "amorphous Fe₆₇B₂₁W₁₂", "nominal_atomic_percent": {"B": 21.0, "Fe": 67.0, "W": 12.0}, "how_its_cells_were_made": "The learned potential PET-OMat-S 1.0 cooled 4 melts of about 100 atoms (starting temperature 3100 to 3500 K) at 86 to 97 K/ps, with its pressure corrected to DFT's, to 45% of their starting temperature, and then to 300 K in a few ps. VASP, in r²SCAN at one k-point, with collinear spin from a ferromagnetic start, then relaxed each glass's atoms and volume at 0 K. So fast a quench leaves more disorder than a real glass has, and the composition may really crystallise or unmix.", "cell": "Number 4 of 4. One cell's values scatter about the glass's.", "atoms_in_the_cell": {"B": 22, "Fe": 69, "W": 12}, "structure": {"method": "A learned potential's quench, relaxed in r²SCAN by VASP.", "cubic_cell_side_angstrom": 10.384, "positions_angstrom": {"B": [[7.46, 9.64, 0.92], [1.54, 5.57, 10.04], [8.86, 9.62, 7.97], [6.05, 9.95, 5.0], [2.66, 10.07, 4.11], [10.25, 4.77, 5.04], [9.66, 2.37, 7.84], [0.8, 1.52, 2.34], [9.4, 9.61, 3.47], [0.57, 1.94, 9.09], [6.45, 2.4, 7.28], [5.5, 8.3, 5.53], [3.79, 3.2, 4.75], [8.77, 3.82, 2.52], [8.24, 2.95, 6.7], [2.23, 9.49, 9.79], [3.53, 3.2, 8.76], [0.43, 7.07, 2.52], [7.15, 5.66, 4.66], [1.57, 7.67, 7.47], [2.86, 5.98, 4.93], [5.12, 4.92, 2.07]], "Fe": [[9.19, 5.86, 3.46], [3.37, 4.83, 3.29], [1.31, 0.68, 0.35], [8.95, 8.91, 10.05], [2.4, 5.19, 7.95], [1.9, 4.04, 5.46], [3.5, 7.28, 6.45], [6.78, 4.32, 6.5], [0.34, 0.58, 7.13], [5.94, 3.21, 0.52], [1.1, 9.22, 2.61], [9.01, 10.17, 5.39], [7.73, 1.47, 0.75], [3.88, 9.5, 5.62], [5.27, 0.51, 6.97], [9.62, 0.05, 1.5], [8.11, 4.14, 0.61], [7.07, 5.33, 2.52], [10.04, 4.09, 9.32], [10.07, 2.33, 5.61], [3.54, 1.96, 0.25], [1.01, 6.34, 5.99], [8.55, 6.56, 0.28], [2.83, 0.65, 2.32], [0.62, 0.5, 4.21], [0.0, 5.19, 1.24], [6.98, 1.7, 5.25], [6.9, 2.62, 2.74], [2.76, 9.47, 7.66], [9.07, 1.64, 3.3], [4.2, 10.03, 9.5], [9.77, 8.23, 6.78], [1.91, 3.35, 1.78], [7.79, 2.78, 8.97], [6.71, 7.8, 1.89], [5.68, 3.93, 4.4], [5.41, 4.09, 8.48], [6.28, 6.64, 6.46], [8.12, 1.03, 7.25], [5.12, 8.57, 7.75], [1.77, 3.37, 9.87], [2.67, 1.28, 8.5], [4.66, 1.17, 4.3], [0.58, 9.21, 8.64], [5.36, 1.84, 9.04], [10.24, 7.88, 4.37], [9.81, 4.39, 6.99], [1.2, 5.59, 3.63], [9.96, 2.56, 0.94], [7.81, 5.18, 8.54], [8.75, 6.23, 6.01], [4.31, 2.68, 6.78], [8.33, 3.87, 4.65], [9.02, 8.14, 2.1], [2.22, 2.24, 3.91], [4.46, 6.88, 1.66], [4.16, 4.92, 6.16], [2.56, 1.15, 5.97], [6.24, 5.76, 0.11], [5.02, 6.33, 8.42], [2.53, 7.66, 3.76], [1.39, 2.96, 7.47], [9.37, 0.78, 9.37], [7.2, 9.21, 6.6], [1.43, 9.07, 5.72], [5.59, 8.16, 10.22], [0.19, 3.46, 3.4], [3.25, 8.98, 1.17], [2.22, 6.31, 1.56]], "W": [[0.71, 7.93, 0.44], [7.59, 7.6, 8.44], [5.1, 6.51, 4.09], [7.49, 7.97, 4.39], [4.36, 2.77, 2.4], [10.35, 6.51, 8.64], [6.84, 10.15, 9.13], [5.43, 0.37, 1.23], [2.9, 7.38, 9.35], [4.77, 9.07, 3.33], [7.24, 10.35, 3.08], [3.79, 4.79, 0.11]]}}, "density": {"method": "The volume that VASP's r²SCAN gave after the learned potential's quench.", "known_error": "Against 31 measured amorphous metals it was 3% high on average, and its root-mean-square error in a change was 9%.", "g_per_cm3": 9.34}}